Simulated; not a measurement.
{"material": "amorphous SiO₂/largely crystalline HfO₂ with an oxide layer of 75% Zr and 25% Ti", "family": "dipole layers between amorphous silica and largely crystalline hafnia", "design": {"dopant": "Zr", "codopant": "Ti", "share": 25}, "added_cations_1e14_per_cm2": {"Ti": 1.81, "Zr": 5.44}, "method": "Learned potentials made this structure. NEP89 quenched the two films, and PET-MAD relaxed them, and then, with every mass set to 25 u, melted the middle of the stack at 5000 K, held it at 3200 K for 4.5 ps, cooled it to 1400 K in 9 ps and then to 100 K, and relaxed it. r²SCAN at 500 eV (PAW, Γ point, dipole correction) then relaxed it for up to 12 steps, towards 0.12 eV/Å. Atoms tagged 0 stayed where the potentials put them, and those tagged 2 moved as one body. The undoped stacks' and crystalline oxides' values were calculated beforehand in the DFT code, with the same PAW files. A threshold shift is the vacuum step of a blank, which is the same stack with a layer of HfO₂, less this stack's.", "check_against_measurements": "This method missed its check: for six elements, differences between mean shifts were 0.32 V off, where 0.25 was allowed and predicting no change gives 0.44. That supports a large change's direction, and not its size. The other quantities are unchecked. Measured with Ti alone, in other stacks: about +0.25 V for 1 nm of its oxide (Maeng et al., Applied Physics Letters 96, 082905, 2010). No measured shift was compared for Zr.", "limits": "There is no silicon channel, gate metal or fixed charge, and the layer was put at the interface by hand. The potentials have no explicit long-range electrostatics. PET-MAD's energies favour large dipoles more than r²SCAN's do, so it probably exaggerates differences between layers. The slab's free faces can set its gap. The melt's height is fixed by an assumed volume for each oxide, which the added thickness mostly repeats.", "note": "This is one small glass. Its step scatters from glass to glass by 0.6 to 1.2 V, depending on the layer, so only the mean of many is a prediction. A state's shares are as the DFT code divides it among the atoms, and another division would give other shares.", "zero_of_the_shifts": "The blank only adds HfO₂ to HfO₂, which should shift nothing, yet its vacuum step lies 0.26 ± 0.05 V from that of the stack with no layer, for an unknown cause. So the zero of these shifts is unsure by about that much, and those from the blank were mostly more negative than the measured ones. This layer's mean shift is negative from the blank and positive from the stack with no layer, so the calculation doesn't show which way it moves a threshold.", "threshold_shift_of_all_cells_V": {"mean": -0.047, "standard_error": 0.061, "cells": 127, "mean_from_the_stack_with_no_layer": 0.218}, "r2SCAN": {"vacuum_step_hafnia_less_silica_eV": -1.393, "slab_gap_eV": 3.476, "highest_filled_state_shares": {"O": 0.95, "Si": 0.0, "Hf": 0.05, "Zr": 0.01, "Ti": 0.0}, "lowest_empty_state_shares": {"O": 0.21, "Si": 0.0, "Hf": 0.03, "Zr": 0.04, "Ti": 0.73}, "threshold_shift_V": -0.215, "largest_force_left_eV_per_angstrom": 0.065, "dopants": {"Ti": {"effective_coordination_number": 5.03, "oxygen_bond_angstrom": 1.911, "share_of_its_oxygens_on_Si": 0.0, "share_of_its_oxygens_on_Hf": 0.8}, "Zr": {"effective_coordination_number": 5.73, "oxygen_bond_angstrom": 2.11, "share_of_its_oxygens_on_Si": 0.28, "share_of_its_oxygens_on_Hf": 0.52}}, "Si_O_Si_bridges": 44, "oxygens_on_one_Si": 8, "O_O_bonds": 0}, "structure_from_the_learned_potentials": {"cell_angstrom": [10.5, 10.5, 29.0], "elements": "O O O Si O Si O Si O O O Si Si O Si O Si O O Si O O O Si Si O O O Si Si O Si O Si O Si O Si O Si O O Si O Si O O O O Si O O O O O O O O O O Si O Si O Si O O O O O Si O Hf Hf O Hf O O O O O O Hf O Hf Hf O Hf O Hf O O O O O Hf Hf Hf O O Hf O Hf O O O O Hf Hf O O O Hf O O O Hf O O Hf O O O Hf O O O O O O Hf O Hf O O O Hf O O Hf O O Hf O O O O Zr O O O O Ti Zr Zr Zr O O O Ti O O Zr Zr O O O O", "tags": "111010011010001111101001000000111001010101100100101101010011110010001110222112122122121111221112111212121121212122121122212221212111212212121221111111111111111111111111", "positions_angstrom": [[2.794, 5.726, 9.98], [5.571, 2.93, 13.787], [4.396, 0.292, 9.743], [3.048, 6.274, 8.474], [5.968, 5.992, 9.885], [3.704, 4.766, 6.009], [3.866, 1.414, 7.52], [7.173, 2.647, 14.154], [9.38, 8.279, 12.335], [5.513, 8.206, 5.394], [8.107, 6.187, 11.646], [8.765, 9.824, 6.327], [5.03, 0.634, 8.336], [2.208, 0.648, 5.57], [4.555, 0.778, 11.281], [5.804, 10.389, 11.839], [5.661, 7.328, 9.024], [6.739, 8.131, 12.668], [8.328, 1.695, 9.901], [8.962, 6.721, 6.518], [4.17, 8.08, 16.003], [8.94, 5.704, 7.798], [10.147, 10.12, 5.483], [2.467, 4.566, 11.038], [7.987, 1.631, 8.314], [7.657, 6.452, 5.548], [0.04, 3.918, 8.955], [5.44, 9.821, 7.445], [5.764, 9.775, 5.838], [8.961, 4.293, 8.594], [3.222, 0.473, 12.094], [5.755, 8.793, 11.572], [0.816, 1.226, 9.254], [3.611, 1.467, 5.919], [2.461, 5.691, 5.406], [8.115, 7.325, 12.775], [8.666, 0.412, 7.517], [8.728, 1.823, 11.465], [1.766, 6.825, 7.653], [0.901, 10.081, 9.203], [6.324, 6.992, 7.592], [8.031, 4.368, 9.907], [5.068, 3.502, 12.352], [6.371, 1.542, 8.386], [6.106, 6.777, 5.986], [9.98, 9.573, 9.94], [8.414, 3.063, 7.664], [5.112, 5.533, 5.583], [5.0, 2.325, 11.26], [1.471, 6.856, 6.044], [6.216, 8.502, 10.008], [1.962, 9.295, 10.133], [4.819, 0.511, 5.242], [3.59, 4.247, 12.253], [8.879, 8.308, 6.923], [6.186, 4.547, 11.915], [3.632, 4.993, 7.63], [3.628, 3.132, 5.597], [1.229, 4.982, 11.96], [10.239, 2.479, 11.324], [9.756, 9.649, 11.545], [4.268, 8.229, 11.816], [1.202, 9.896, 5.989], [1.726, 8.403, 5.509], [7.069, 5.287, 10.816], [1.096, 9.805, 7.593], [4.09, 7.516, 8.673], [7.354, 10.024, 5.51], [8.698, 0.279, 11.974], [2.135, 3.17, 10.298], [0.634, 2.683, 9.931], [10.402, 6.494, 5.776], [4.152, 9.453, 23.324], [9.408, 9.448, 23.336], [5.298, 0.7, 23.758], [3.217, 9.328, 19.754], [1.868, 4.226, 20.065], [0.372, 2.448, 21.939], [0.101, 5.539, 14.676], [5.624, 5.952, 21.938], [5.294, 4.202, 23.753], [7.128, 4.277, 20.078], [4.148, 5.949, 23.323], [8.154, 2.448, 21.753], [2.928, 9.602, 16.182], [1.49, 0.7, 22.221], [6.999, 2.514, 18.097], [8.226, 6.172, 19.622], [10.116, 5.832, 18.916], [5.804, 4.208, 18.452], [0.375, 9.45, 21.94], [8.15, 5.951, 21.752], [1.779, 0.766, 20.089], [1.492, 2.734, 14.567], [7.04, 7.748, 20.027], [1.484, 7.698, 22.217], [8.682, 0.328, 16.154], [3.138, 2.492, 19.581], [4.388, 4.252, 19.962], [2.858, 0.704, 23.696], [5.664, 0.89, 18.181], [0.052, 7.694, 23.751], [3.299, 6.023, 19.643], [5.294, 7.7, 23.754], [9.574, 1.644, 17.466], [9.517, 0.608, 19.843], [8.113, 0.7, 23.714], [3.27, 6.449, 16.428], [4.149, 2.449, 23.325], [6.92, 0.66, 20.065], [2.897, 5.946, 21.734], [1.313, 0.704, 16.319], [1.486, 4.198, 22.218], [2.903, 9.461, 21.736], [1.994, 9.437, 18.14], [5.63, 9.453, 21.944], [0.579, 0.554, 18.452], [4.301, 7.746, 19.546], [2.855, 4.201, 23.692], [9.406, 2.445, 23.335], [0.369, 5.947, 21.935], [7.539, 5.435, 17.744], [8.109, 7.7, 23.709], [6.74, 4.2, 22.235], [0.051, 4.197, 23.753], [9.838, 3.474, 19.629], [2.902, 2.448, 21.735], [9.654, 7.092, 16.637], [2.855, 7.702, 23.686], [1.548, 2.551, 18.098], [8.252, 9.49, 19.472], [7.285, 1.293, 15.071], [9.404, 5.946, 23.334], [2.39, 9.933, 14.279], [8.108, 4.199, 23.709], [8.158, 9.458, 21.753], [8.302, 2.264, 19.632], [0.056, 0.697, 23.756], [1.761, 7.684, 20.087], [6.744, 0.701, 22.238], [1.484, 7.62, 13.263], [5.628, 2.45, 21.945], [6.739, 7.701, 22.236], [4.505, 2.643, 18.057], [4.427, 0.113, 16.904], [7.34, 10.188, 17.66], [3.168, 5.274, 14.919], [8.78, 5.37, 15.969], [9.472, 7.912, 19.669], [7.924, 2.56, 12.663], [1.566, 7.83, 16.168], [4.264, 0.615, 19.642], [0.486, 2.505, 16.243], [0.825, 0.641, 14.107], [0.423, 7.65, 18.175], [1.648, 4.656, 13.863], [0.604, 10.186, 12.308], [10.325, 4.15, 16.826], [1.977, 5.998, 18.039], [0.564, 4.298, 18.686], [9.851, 9.534, 17.814], [8.477, 6.895, 14.293], [2.478, 9.034, 12.098], [0.094, 7.686, 14.655], [9.805, 1.756, 15.019], [9.909, 9.697, 14.89], [7.76, 3.94, 14.971], [4.545, 5.644, 17.79]]}, "structure_after_r2SCAN": {"cell_angstrom": [10.5, 10.5, 29.0], "elements": "O O O Si O Si O Si O O O Si Si O Si O Si O O Si O O O Si Si O O O Si Si O Si O Si O Si O Si O Si O O Si O Si O O O O Si O O O O O O O O O O Si O Si O Si O O O O O Si O Hf Hf O Hf O O O O O O Hf O Hf Hf O Hf O Hf O O O O O Hf Hf Hf O O Hf O Hf O O O O Hf Hf O O O Hf O O O Hf O O Hf O O O Hf O O O O O O Hf O Hf O O O Hf O O Hf O O Hf O O O O Zr O O O O Ti Zr Zr Zr O O O Ti O O Zr Zr O O O O", "tags": "111010011010001111101001000000111001010101100100101101010011110010001110222112122122121111221112111212121121212122121122212221212111212212121221111111111111111111111111", "positions_angstrom": [[2.842, 5.734, 9.961], [5.678, 3.118, 13.754], [4.38, 0.408, 9.762], [3.048, 6.274, 8.474], [6.067, 6.189, 9.947], [3.704, 4.766, 6.009], [3.866, 1.414, 7.52], [7.312, 2.909, 14.058], [9.618, 8.361, 12.35], [5.513, 8.206, 5.394], [8.261, 6.312, 11.612], [8.765, 9.824, 6.327], [5.03, 0.634, 8.336], [2.208, 0.648, 5.57], [4.594, 0.998, 11.257], [5.864, 10.613, 11.774], [5.676, 7.432, 8.998], [6.972, 8.404, 12.441], [8.377, 1.726, 9.885], [8.962, 6.721, 6.518], [4.535, 8.481, 15.652], [8.94, 5.704, 7.798], [10.147, 10.12, 5.483], [2.511, 4.521, 10.936], [7.987, 1.631, 8.314], [7.657, 6.452, 5.548], [0.04, 3.918, 8.955], [5.44, 9.821, 7.445], [5.764, 9.775, 5.838], [8.961, 4.293, 8.594], [3.245, 0.739, 12.085], [5.886, 9.025, 11.44], [0.827, 1.249, 9.179], [3.611, 1.467, 5.919], [2.461, 5.691, 5.406], [8.254, 7.494, 12.699], [8.666, 0.412, 7.517], [8.797, 1.87, 11.438], [1.766, 6.825, 7.653], [0.938, 10.113, 9.174], [6.324, 6.992, 7.592], [8.036, 4.422, 9.911], [5.148, 3.692, 12.329], [6.371, 1.542, 8.386], [6.106, 6.777, 5.986], [10.037, 9.596, 9.921], [8.414, 3.063, 7.664], [5.112, 5.533, 5.583], [5.082, 2.53, 11.213], [1.471, 6.856, 6.044], [6.232, 8.711, 9.856], [2.06, 9.36, 10.059], [4.819, 0.511, 5.242], [3.645, 4.388, 12.159], [8.879, 8.308, 6.923], [6.266, 4.759, 11.952], [3.632, 4.993, 7.63], [3.628, 3.132, 5.597], [1.211, 4.948, 11.75], [10.338, 2.455, 11.299], [9.878, 9.748, 11.526], [4.432, 8.42, 11.765], [1.202, 9.896, 5.989], [1.726, 8.403, 5.509], [7.169, 5.43, 10.823], [1.096, 9.805, 7.593], [4.09, 7.516, 8.673], [7.354, 10.024, 5.51], [8.776, 0.33, 11.964], [2.216, 3.123, 10.202], [0.679, 2.688, 9.881], [10.402, 6.494, 5.776], [4.591, 9.906, 22.967], [9.848, 9.901, 22.979], [5.738, 1.153, 23.401], [3.639, 9.774, 19.399], [2.294, 4.651, 19.703], [0.812, 2.901, 21.582], [0.178, 5.965, 14.373], [6.063, 6.405, 21.582], [5.734, 4.655, 23.396], [7.562, 4.708, 19.74], [4.587, 6.402, 22.966], [8.594, 2.901, 21.396], [3.3, 9.985, 15.858], [1.929, 1.153, 21.864], [7.41, 2.955, 17.752], [8.63, 6.618, 19.29], [10.508, 6.242, 18.598], [6.215, 4.632, 18.13], [0.815, 9.902, 21.584], [8.589, 6.404, 21.395], [2.213, 1.216, 19.729], [1.736, 3.246, 14.242], [7.451, 8.198, 19.694], [1.924, 8.151, 21.86], [9.071, 0.665, 15.872], [3.551, 2.926, 19.206], [4.817, 4.674, 19.638], [3.298, 1.157, 23.34], [6.066, 1.326, 17.718], [0.491, 8.147, 23.394], [3.722, 6.44, 19.296], [5.734, 8.153, 23.398], [9.971, 2.041, 17.096], [9.947, 1.049, 19.488], [8.552, 1.153, 23.358], [3.669, 6.831, 16.116], [4.588, 2.902, 22.969], [7.349, 1.115, 19.72], [3.337, 6.399, 21.377], [1.727, 1.128, 15.871], [1.925, 4.651, 21.862], [3.343, 9.914, 21.379], [2.419, 9.902, 17.782], [6.069, 9.906, 21.587], [0.989, 1.008, 18.099], [4.698, 8.185, 19.169], [3.294, 4.654, 23.335], [9.846, 2.898, 22.979], [0.809, 6.4, 21.579], [7.875, 5.894, 17.455], [8.549, 8.153, 23.352], [7.179, 4.653, 21.878], [0.491, 4.65, 23.396], [10.282, 3.861, 19.25], [3.341, 2.9, 21.378], [10.016, 7.486, 16.351], [3.295, 8.155, 23.33], [1.96, 2.972, 17.711], [8.664, 9.932, 19.15], [7.502, 1.611, 15.018], [9.843, 6.399, 22.978], [2.459, 9.952, 14.026], [8.548, 4.652, 23.352], [8.598, 9.91, 21.396], [8.71, 2.699, 19.284], [0.495, 1.15, 23.399], [2.173, 8.133, 19.725], [7.183, 1.154, 21.881], [1.812, 7.53, 13.08], [6.068, 2.903, 21.588], [7.178, 8.154, 21.879], [4.901, 3.094, 17.686], [4.806, 0.59, 16.433], [7.719, 10.548, 17.373], [3.469, 5.616, 14.674], [8.99, 5.734, 15.668], [9.88, 8.342, 19.352], [7.985, 2.698, 12.551], [1.936, 8.175, 15.932], [4.699, 1.025, 19.202], [0.823, 2.933, 15.841], [1.242, 1.062, 13.753], [0.829, 8.052, 17.888], [1.843, 5.317, 13.574], [0.757, 10.313, 12.161], [10.693, 4.554, 16.482], [2.374, 6.38, 17.722], [0.98, 4.721, 18.305], [10.28, 9.959, 17.488], [8.422, 7.146, 14.251], [2.615, 9.124, 11.992], [0.394, 8.086, 14.535], [10.141, 2.038, 14.62], [10.188, 10.001, 14.645], [7.94, 4.231, 14.79], [4.945, 6.067, 17.474]]}, "run_times": ["melt and quench of 2 cells with the learned potential PET-MAD, 64 runs (168 atoms): 2,771 to 4,837 s each on 4 vCPUs (AMD EPYC, Intel Xeon).", "r²SCAN relaxation, 128 runs (168 atoms): 106 to 725 s each on 16 vCPUs (AMD EPYC, Intel Xeon).", "HSE06 single point, 4 runs (168 atoms): 511 to 561 s each on 16 vCPUs (AMD EPYC)."]}